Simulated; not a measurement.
{"formula": "TmIrSn", "space_group": "P-62m", "property": "surface energy and work function", "of": {"face": "(0 0 0 1)", "terminations": ["Tm3Ir, with Ir2Sn3 at 1.91 Å beneath it as cut", "Ir2Sn3, with Tm3Ir at 1.91 Å beneath it as cut"]}, "method": {"name": "r²SCAN on a slab", "program": "our DFT code", "known_error": "In our r²SCAN tests, work functions were 0.2 eV too low on average and up to 0.7 (37 faces of 16 crystals), and five elements' mean surface energies within 21% of measurement; compounds' are untested."}, "notes": ["The surface stress is rough: in our test on one face of a metal, it went from 0.8 to 1.9 N/m with the mesh and the thickness.", "The cut breaks 18.7 Tm–Sn (3.13 to 3.26 Å), 12.5 Tm–Ir (2.97 Å) and 6.2 Ir–Sn (2.74 Å) bonds per nm², for the two new faces together.", "The slab's two sides differ, so its energy and stress are their means, and any pair of numbers is in the order of the terminations.", "The slab is bare and stoichiometric. A learned potential (PET-OMat) chose its cut and starting positions, from which r²SCAN relaxed it, with its middle held. A reconstruction may have been missed, and no other thickness was tried.", "The values leave out spin–orbit coupling.", "The remaining notes are on the crystal's structure and ground state.", "Tm is calculated as trivalent, with its 4f electrons held in the core, so their moment and levels are left out. Its PAW file is pslibrary's, regenerated with an added f projector that was set by agreement with VASP.", "The ground state's values with spin–orbit coupling are our DFT code's without it, plus the changes that VASP finds in r²SCAN, since our DFT code can't add it with our PAW files that hold 4f electrons in the core."], "caution": "The crystal's structure or ground state is in some doubt; see the notes after the results.", "structure": {"cell": {"a": 7.446, "c": 3.827}, "sites": [["Tm", "3f", 0.4037, 0, 0], ["Ir", "1a", 0, 0, 0], ["Ir", "2d", "1/3", "2/3", 0.5], ["Sn", "3g", 0.737, 0, 0.5]], "relaxed_in": "r²SCAN", "starting_structure": "a calculated one from the Materials Project", "slab": {"atoms": 27, "thickness_A": 11.5, "surface_cell": {"a": 7.45, "b": 7.45, "gamma": 120.0}}}, "values": {"mean_surface_energy_J_per_m2": 1.61, "work_function_eV": [3.22, 4.59], "mean_tensile_surface_stress_averaged_over_directions_N_per_m": 0.8, "outer_atoms_move_out_from_slab_middle_A": [{"Tm": -0.15, "Ir": -0.15}, {"Ir": -0.26, "Sn": 0.05}]}, "ground_state": {"method": "r²SCAN", "program": "our DFT code", "energy_above_hull_meV_per_atom": 0, "magnetic_order_without_4f_moments": "none"}, "notes_on_the_results": {"notes": ["The remaining notes are on the crystal's structure and ground state.", "Learned potentials relaxed some other structures of this formula and put them higher, and DFT didn't calculate them, so one may still be lower."]}, "run_times": {"this_property": ["The learned potential PET-OMat, first guess at the structure, which DFT may not use (9 atoms): 12 s on 4 vCPUs (Intel Xeon).", "The learned potential PET-OMat, screening and relaxations of candidate slabs, 3 runs (at most 112 atoms): from 20 s (1 face) to 2.4 min (11 faces) on 16 vCPUs (Intel Xeon), summing to 3.3 min.", "Our DFT code, r²SCAN relaxation in a fixed cell, 3 runs (cell with vacuum): from 38 s (18 atoms, 50 k-points, 6 steps) to 85 s (36 atoms, 25 k-points, 6 steps) on 16 vCPUs, summing to 3.1 min.", "Our DFT code, r²SCAN single point, 3 runs (cell with vacuum): from 30 s (18 atoms, 120 k-points) to 70 s (36 atoms, 49 k-points) on 16 vCPUs (AMD EPYC), summing to 2.3 min.", "Our DFT code, r²SCAN single point, 3 runs (9 atoms): from 35 s (1,088 k-points) to 2.2 min (1,225 k-points) on 4 vCPUs (AMD EPYC), summing to 4.9 min.", "Together these used 2.6 vCPU-hours.", "These runs were for 3 cuts of its faces together."]}}